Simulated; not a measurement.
{"property": "XPS core-level shifts at a defect", "host": "bixbyite Y₂O₃", "formula": "Y2O3", "space_group": "Ia-3", "defect": "Ge on a site of Y next to Hf on a site of Y", "symbol": "Ge_Y–Hf_Y(-2)", "charge": -2, "series": ["Core-level shifts of Hf in bixbyite Y₂O₃", "Core-level shifts of Ge in bixbyite Y₂O₃", "Core-level shifts of the host's atoms around a guest on a site of Y next to Hf on a site of Y in bixbyite Y₂O₃"], "method": "Every value is calculated by DFT, and not measured, in the plane-wave PAW program VASP 6.6.1. The cell has 160 sites, on a lattice from r²SCAN in our DFT code, with one mean-value k-point, a cutoff of 410 eV, a finer grid for the density than usual and the PAW files Ge_d_GW, Hf_sv_GW, O and Y_sv. The start is the lowest state of this charge in an earlier search of many sites, shapes and spins, in r²SCAN and HSE06. Its relaxation is in the meta-GGA r²SCAN, as a closed shell. That state's bonds, charges and core levels are used to choose at most three atoms, within 5.5 Å of the defect. On that structure, r²SCAN, the screened hybrid HSE06 and the GGA PBEsol give each one's binding energy as the difference of two total energies (ΔSCF), without and with a whole core hole. Its electron leaves the cell, the valence electrons relax, and the atoms and the other core electrons are held. The hole has no spin, and there is no spin–orbit coupling. Such an energy holds a constant of the PAW file, so only its shift is given, from a reference in the same supercell. Our own code aligns each cell with the perfect one by its far atoms' core levels, and takes out the potential of a charged defect's images, as Kumagai and Oba's point charges (Phys. Rev. B 89, 195205) in the crystal's calculated static permittivity. Bader charges are from critic2, with the smooth valence density summed in the whole density's basins, so they can differ from all-electron ones. The warm-ups start from neutral atoms' density, which in a charged cell draws a harmless warning from VASP's mixer (BRMIX).", "definitions": "A positive shift is to a higher binding energy. It's that between two peaks of one sample, with one Fermi level, in the limit of few defects. A defect that moves the Fermi level also moves all the peaks together, which isn't counted. A charged defect's own potential is counted, with no screening by free carriers or by a nearby defect of the other sign. The initial-state part is from the Kohn–Sham core level in the ground state, and the screening part is the rest, which is negative where the electrons screen the hole better than at the reference. The final state is the one that an SCF with a closed shell reached, and there are no satellites, widths or intensities. Few atoms lie beside a dilute defect, so a shift doesn't show that its peak could be seen. A small v is a vacancy.", "lab_check": "This method missed its lab check, whose mark was a mean miss of 25%. On 36 shifts of a host's atom with one or two known bonds changed, r²SCAN's mean miss was 0.63 eV, or 56% of the measured shifts' mean size (59% in HSE06 and 52% in PBEsol). Of the 34 that were measured at 0.3 eV or more, it gave 33 the right sign and 1 almost no shift, but it gave the smaller shift of Si–H in silicon the wrong sign. All are lines of O, C, Si, Ge or As, so no metal's line was checked, and none was measured at a lone defect in a bulk crystal. They are of the same bond at a surface, at an interface or in a film, where its strain, screening and charge differ. Our shift was too large in 13 of the 14 where our defect was charged (mostly O–H), and too small in 15 of the 22 where it was neutral. On 6 shifts between two forms of a guest, mostly in heavily doped or implanted samples, r²SCAN's mean miss was 2.55 eV (89%), with every sign right. Most of that miss is from two shifts in SiO₂ between forms of opposite charge, which it made about 2.5 times too large.", "known_error": "In our tests in r²SCAN, a cell about twice as large moved 35 shifts at 16 charged defects by a mean 0.02 eV (1.5% of their mean size) and at most 0.08, and 12 shifts at 6 neutral ones by a mean 0.04 eV (6%) and at most 0.15, at a deep defect in silicon. A cutoff of 600 eV with harder PAW files for the light elements moved 20 shifts by a mean 0.01 eV (0.7%). Like atoms' core levels in the perfect cells differ by up to 0.04 eV, and mostly by under 0.01, so a shift of under 0.1 eV means little. Searching 61 defects again, with three times the random moves, found a lower state at 7 of their 183 stable charges (4%).", "notes": ["In our tests on a few gas molecules, this PAW file for Hf, with its frozen core, made Hf 4f shifts from the HfO₂ molecule's line about 0.3 eV (19%) larger than all-electron ΔSCF's in PySCF."], "lines": [{"line": "Hf 4f", "atom": "Hf1", "which": "the defect's own Hf", "neighbours_in_r²SCAN": "6 O at 1.97 to 2.22 Å", "Bader_charge_in_r²SCAN_e": 2.6, "against": "the line of Hf_Y(+1) in the same crystal", "note": "With the hole the lowest empty level lies only 0.07 eV in r²SCAN and 0.06 eV in PBEsol above the highest filled one, at this k-point. So some charge may have fallen towards that hole, or another final state may lie close by, and this shift is less sure.", "shift_eV": {"r²SCAN": -1.29, "HSE06": -1.28, "PBEsol": -1.24}, "agreement_between_methods": "The three methods agree on the sign. They span 0.05 eV, or 4% of their mean size.", "parts_in_r²SCAN_eV": {"initial_state": -1.2, "screening": -0.09}, "alignment_and_images_included_in_r²SCAN_eV": -0.7, "reference_sites_in_r²SCAN": [{"neighbours": "6 O at 2.09 to 2.19 Å", "Bader_charge_e": 2.61}]}, {"line": "Ge 2p", "atom": "Ge2", "which": "the defect's own Ge", "neighbours_in_r²SCAN": "2 O at 2.00 to 2.04 Å", "Bader_charge_in_r²SCAN_e": 0.18, "against": "the line of Ge_Y(+1) in the same crystal", "shift_eV": {"r²SCAN": -3.92, "HSE06": -4.01, "PBEsol": -3.55}, "agreement_between_methods": "The three methods agree on the sign. They span 0.46 eV, or 12% of their mean size.", "parts_in_r²SCAN_eV": {"initial_state": -3.21, "screening": -0.71}, "alignment_and_images_included_in_r²SCAN_eV": -0.65, "reference_sites_in_r²SCAN": [{"neighbours": "4 O at 1.82 Å", "Bader_charge_e": 2.39}]}, {"line": "O 1s", "atom": "O3", "which": "the O whose bonds the defect changes most, or one of several such, which is on or near a site of its own, 2.0 Å from the nearest part of the defect", "neighbours_in_r²SCAN": "1 Hf at 1.97 Å and 2 Y at 2.20 to 2.31 Å", "Bader_charge_in_r²SCAN_e": -1.37, "against": "the line of O in the perfect crystal", "shift_eV": {"r²SCAN": -0.99, "HSE06": -1.0, "PBEsol": -0.91}, "agreement_between_methods": "The three methods agree on the sign. They span 0.09 eV, or 9% of their mean size.", "parts_in_r²SCAN_eV": {"initial_state": -0.86, "screening": -0.13}, "alignment_and_images_included_in_r²SCAN_eV": -0.44, "reference_sites_in_r²SCAN": [{"neighbours": "4 Y at 2.25 to 2.33 Å", "Bader_charge_e": -1.47}]}], "structure_in_r²SCAN": {"shape": "One Hf lies on a 6-fold site of Y, with 6 O at 1.97 to 2.22 Å. One Ge lies 0.85 Å from a 6-fold site of Y, with 2 O at 2.00 to 2.04 Å. Those two atoms are 3.81 Å apart. The site of Y that holds Hf is of kind 1 of 2, which has 6 O at 2.28 Å in the perfect crystal. The site of Y that holds Ge is of kind 2 of 2, which has 6 O at 2.25 to 2.33 Å in the perfect crystal.", "largest_force_eV_per_Å": 0.03, "triplet_above_the_closed_shell_at_this_structure_and_k_point_eV": 1.22, "nearest_and_most_shifted_atoms": {"columns": "atom, x, y and z (Å from the defect's middle), Bader charge (e), and initial-state shift (eV; Ge 2p, Hf 4f, O 1s and Y 3d) from its own site in the perfect crystal, or for one of the defect's own atoms from its reference", "rows": ["Hf1 -1.489 -0.249 1.166 +2.60 -1.20", "Ge2 1.489 0.249 -1.166 +0.18 -3.21", "O3 -0.351 1.285 0.673 -1.37 -0.86", "O4 2.541 0.779 -2.777 -1.42 -0.28", "O5 2.517 -1.324 -0.371 -1.42 -0.20", "O6 -0.743 -1.777 0.031 -1.41 -0.63", "O7 -2.821 0.644 -0.236 -1.45 -0.17", "O8 -0.154 -1.141 2.611 -1.45 -0.21", "O9 -2.923 -1.555 2.172 -1.46 -0.22", "O10 -2.496 1.177 2.539 -1.45 -0.34", "O11 -0.586 1.535 -2.983 -1.44 -1.03", "Y12 3.796 2.366 -1.780 +2.14 -0.61", "Y13 3.782 -0.111 1.053 +2.12 -0.61", "Y14 1.293 2.689 1.086 +2.15 -0.64", "Y15 -1.392 2.315 -1.118 +2.21 -0.28", "Y16 1.146 -2.468 1.084 +2.21 -0.23", "O17 -0.210 -1.806 -3.440 -1.43 -1.30", "O18 2.900 3.712 -0.233 -1.47 -0.63", "Y19 -1.428 -0.191 -4.127 +2.21 -0.81", "Y20 1.185 -3.228 -4.174 +2.19 -0.62"]}, "references": {"Ge_Y(+1)": "One Ge lies on a 6-fold site of Y, with 4 O at 1.82 Å. The site of Y that holds Ge is of kind 2 of 2, which has 6 O at 2.25 to 2.33 Å in the perfect crystal.", "Hf_Y(+1)": "One Hf lies on a 6-fold site of Y, with 6 O at 2.09 to 2.19 Å. The site of Y that holds Hf is of kind 2 of 2, which has 6 O at 2.25 to 2.33 Å in the perfect crystal."}, "primitive_cell_Å": ["5.3045 5.3045 5.3045", "5.3045 -5.3045 -5.3045", "-5.3045 5.3045 -5.3045"], "supercell_matrix": [[-1, 1, 0], [0, -1, 1], [1, 2, 1]], "nearest_image_Å": 15}, "run_times": ["r²SCAN relaxation in VASP, with core levels and a triplet's single point, 3 runs (160 atoms): 1,400 to 1,732 s each on 16 vCPUs (AMD EPYC, Intel Xeon).", "r²SCAN relaxation of the perfect cell in VASP, with core levels (160 atoms): 748 s on 16 vCPUs (AMD EPYC).", "r²SCAN single point in VASP, and its Bader charges in critic2, 4 runs (160 atoms): 571 to 1,003 s each on 16 vCPUs (AMD EPYC).", "r²SCAN single points without a core hole and with each, in VASP, from a semilocal warm-up, 4 runs (160 atoms): 966 to 2,112 s each on 16 vCPUs (AMD EPYC, Intel Xeon).", "HSE06 single point without a core hole, in VASP, from a semilocal warm-up, 4 runs (160 atoms): 4,064 to 5,679 s each on 16 vCPUs (AMD EPYC, Intel Xeon).", "HSE06 single point with a core hole, in VASP, from a semilocal warm-up, 6 runs (160 atoms): 2,397 to 9,968 s each on 16 vCPUs (AMD EPYC, Intel Xeon).", "PBEsol single points without a core hole and with each, in VASP, from a semilocal warm-up, 4 runs (160 atoms): 345 to 1,588 s each on 16 vCPUs (AMD EPYC).", "PBEsol single point without a core hole, in VASP, from a semilocal warm-up (160 atoms): 372 s on 16 vCPUs (AMD EPYC)."]}